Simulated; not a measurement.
{"formula": "TiTcRhSn", "space_group": "F-43m", "property": "Bader charges", "method": {"name": "r²SCAN, with Bader's analysis of the density", "program": "our DFT code", "known_error": "In our tests on over 100 crystals, our DFT code's and VASP's mean charges of an element differed by 0.01 e in the median, and by about 0.3 e at most, in perchlorates, where our DFT code's match a calculation with all the electrons."}, "notes": ["A Bader charge is not an oxidation state: in a salt it's usually smaller, and in an alloy it also counts how the atoms share the space.", "Our own script averages the atoms' charges, and gives any maximum of the density on a bond between two like atoms of a non-metal or metalloid to those atoms.", "Electrons between the atoms, as in an electride, count as an atom's unless the density has a maximum there.", "The values leave out spin–orbit coupling."], "caution": "The crystal's structure or ground state is in some doubt; see the notes after the results.", "structure": {"cell": {"a": 6.291}, "sites": [["Ti", "4a", 0, 0, 0], ["Tc", "4c", 0.25, 0.25, 0.25], ["Rh", "4d", 0.75, 0.75, 0.75], ["Sn", "4b", 0.5, 0.5, 0.5]], "relaxed_in": "r²SCAN", "starting_structure": "a calculated one from the Open Quantum Materials Database"}, "values": {"mean_charges_e": {"Ti": 1.44, "Tc": -0.72, "Rh": -1.08, "Sn": 0.37}, "mean_basin_volumes_Å3": {"Ti": 9.6, "Tc": 18.2, "Rh": 18.5, "Sn": 16.0}}, "ground_state": {"method": "r²SCAN", "program": "our DFT code", "energy_above_hull_meV_per_atom": 0, "magnetic_order": "none"}, "notes_on_the_results": {"notes": ["The remaining notes are on the crystal's structure and ground state.", "The ground state's bands, in r²SCAN, touch or overlap only slightly, and that functional can close a real gap."]}, "run_times": {"this_property": ["Our DFT code, r²SCAN single point with Bader charges (4 atoms, 15×15×15 k-mesh): 26 s on 4 vCPUs (Intel Xeon)."]}}